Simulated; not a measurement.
{"step": "SiCl4* → SiCl3* + Cl*", "covered_by": "CH3*, 10 in the cell, or 6.5 a nm²", "face": "NbSi₂(10-12)", "about": "Part of a network of reactions for the thermal atomic layer deposition of NbSi2 on itself. The slab was cut from the crystal at rev-vdW-DF2's lattice (a = 4.810, c = 6.607 Å), and is 7.6 Å thick, with its lowest 52% of atoms held and Si outermost. In rev-vdW-DF2 it had the lowest surface energy, by only 1 to 3%, of 24 endings of 6 low-index faces that aren't polar, each in its smallest cell, at chemical potentials midway between those of the film's equilibria with its two neighbouring solids. In rev-vdW-DF2's tests of this slab with Cl, CO and an adatom, a finer k-mesh than the energies' moved an energy of adsorption by up to 0.006 eV (0.5%), a wider cell (where the site was the same) by 0.01 eV (1.0%), and more held layers by 0.03 eV (2.5%), where the percentages are of those energies' mean size.", "method": "Plane-wave PAW DFT in our DFT code. rev-vdW-DF2 made the structures and vibrations, from starts that learned potentials proposed, and r²SCAN+rVV10, optB88-vdW and RPBE are single points on those structures. optB88-vdW is close kin to rev-vdW-DF2, so their agreement shows little. RPBE has no dispersion, so it binds large fragments too weakly, to the slab and to each other. A star marks what is adsorbed. Energies are electronic, with no zero-point energy unless they say so. PET-MAD ran with D3 dispersion. The slab is Nb27Si60, with its lowest 45 atoms held, in a cell of 1.53 nm² by 27.5 Å, with a dipole correction. Its k-mesh is 2×2 shifted for structures and 3×3 shifted for energies, which are extrapolated from a Gaussian smearing of 0.2 eV. Each energy had a search for lower electronic states. rev-vdW-DF2's also tested for a magnet, and the other methods have spin only where it found one. In a bond or a structure the slab's atoms are marked (s) and the layer's (l), and z is from the slab's highest atom under the layer alone. Atoms count as bonded within 1.22 times the sum of their covalent radii plus 0.1 Å, and hollows of different stacking aren't told apart. Wavenumbers are with the slab held still, so by the reduced mass the stretch of a bond to one of its atoms is too low, by up to about half where that atom is much the lighter. The layer is held still too, so the stretch of a heavy atom's bond to one of its light atoms can be several times too low. The layer's copies are spectators, and whatever the equation names is added to them. Every structure has that same count, which stay whole on the slab but are arranged anew, and its energy is taken against the layer alone, as its own search arranged it, which needn't be the lowest way. What is added can squeeze the spectators into the rest of a small cell, which can cost more than on a wide face at this coverage. Only a metal atom that is added, bare or in a complex, may bond to spectators, and not if one of its ligands is their like. Any other bond to one counts as another species, and so as another step. Whether such a layer would form, or last at a process's temperature, isn't tested here. Each reactant and product is at its lowest found, in a cell of its own with the whole layer. But SiCl4* was sought by landing the free molecule, so a lower form may lie behind a barrier. A path may pass through such a form, and the values still count from the given one.", "the_layer_alone_in_rev-vdW-DF2": {"copies_by_their_bonds": {"C to 1 Nb and 1 Si; H to 1 Nb": 6, "C to 1 Si": 4}, "it_rebuilds_the_face": "It moves atoms of the slab by up to about 1.2 Å."}, "search": "The learned potential PET-MAD began 18 scans and 40 guesses with the bonds half made, tried tops in 112 further arrangements of the spectators, and refined the lowest. DFT tried 3 of its lowest paths, and a lower one may exist. Moves between sites, of the spectators too, are taken to be faster than the step.", "known_errors": ["Against 15 barriers of small molecules on Ru, Rh, Ir and NiAl, derived from measurements (three are those of functionals that match molecular beams, one of them RPBE), the mean absolute error was 0.41 eV (46% of the mean size) in rev-vdW-DF2, 0.50 (55%) in r²SCAN+rVV10, 0.35 (39%) in optB88-vdW and 0.16 (18%) in RPBE. On average rev-vdW-DF2 put the 7 from the gas 0.56 eV (77%) too low, the 5 splittings on the surface 0.29 eV (31%) too low and the 3 recombinations 0.28 eV (22%) too high. In rev-vdW-DF2, 29 differences between them of over 0.2 eV (0.87 on average) were 58% off, and 86% had the right sign. So rev-vdW-DF2 missed our pass mark (0.2 eV and 25%, with differences under 50% off and 85% right in sign). RPBE met it. Trends between faces are barely tested. No measured case had a halogen, a precursor or a large ligand, or was on Mo or a silicide.", "That check is of clean faces. Among spectators only two values were checked, water's binding among O on Ru and CO's barrier to burning among O on Rh (with 0.44 of a layer, against the measured 0.5), and the mean absolute error was 0.18 eV (20% of the mean size) in rev-vdW-DF2, 0.33 (37%) in r²SCAN+rVV10, 0.18 (21%) in optB88-vdW and 0.27 (30%) in RPBE. These are too few for a pass.", "A lower arrangement may exist. A fragment that is no step's reactant has seldom had such a start.", "Of 161 random states and tops on covered faces, a search twice as long from another seed found one lower by over 0.1 eV for 29 (18%), by 1.12 eV at most, and only a higher one for 25. It found one for 1 of the 2 that had none.", "In 14 random cases with no spin in the narrower cells, VASP's r²SCAN+rVV10 gave the saddles' heights over their two ends within 0.008 eV of this program's on average (1.0% of their mean size), and 0.04 eV at worst."], "outcome": "The top is a saddle that was converged on DFT's forces, with a negative curvature along its mode. DFT relaxations from its two sides gave the structures before and after it. Those could stop at 0.05 eV/Å, so either may be a shelf and no true minimum.", "top_above_the_reactants_eV": {"covered": {"r²SCAN+rVV10": 1.69, "optB88-vdW": 1.49, "RPBE": 1.95}, "clean": {"rev-vdW-DF2": 0.45, "r²SCAN+rVV10": 0.53, "optB88-vdW": 0.5, "RPBE": 0.76}}, "top_above_the_free_molecule_eV": {"covered": {"r²SCAN+rVV10": 1.3, "optB88-vdW": 0.98, "RPBE": 2.16, "signs": "agree"}, "clean": {"rev-vdW-DF2": 0.04, "r²SCAN+rVV10": 0.12, "optB88-vdW": -0.02, "RPBE": 0.98}}, "rates": {"about": "By transition-state theory, at kT/h over the highest in free energy of the top and the two sides, with no tunnelling, diffusion or count of equivalent paths. Where two fragments meet, a constant is per site, and is to be multiplied by both coverages. The adsorbate's atoms vibrate harmonically on a rigid slab, with imaginary modes and those under 50 cm⁻¹ raised to that, which understates the entropy of what is loosely bound. They leave out the layer's own vibrations and the entropy of its arrangements. The products apart have no energy here, so no rise to them is counted.", "°C": [200, 300, 400], "forward": {"rev-vdW-DF2_zero_point_change_to_the_top_eV": -0.06, "rev-vdW-DF2_prefactor_over_the_top_at_300_°C_per_s": "1.3e+13", "log10_rate_constant_per_s": {"rev-vdW-DF2": [-1.7, 0.9, 2.8], "r²SCAN+rVV10": [-4.4, -1.2, 0.9], "optB88-vdW": [-2.2, 0.5, 2.5], "RPBE": [-7.1, -3.6, -1.0], "range": [5.4, 4.5, 3.8], "range_without_RPBE": [2.7, 2.1, 1.9]}}, "from_the_gas": {"about": "Of an ideal gas that is trapped at every collision, and then either leaves or takes this step, on 15 sites a nm². It assumes a free way to where the path begins, which may be a ready hole in the layer, so the real chance may be orders of magnitude lower.", "collisions_per_site_and_s_at_10_Pa": [6200.0, 5600.0, 5200.0], "log10_chance_per_collision_if_the_way_in_is_free": {"rev-vdW-DF2": [-14.2, -12.0, -10.4], "r²SCAN+rVV10": [-16.6, -14.0, -12.1], "optB88-vdW": [-13.2, -11.2, -9.7], "RPBE": [-25.7, -21.5, -18.6], "range": [12.5, 10.3, 8.9], "range_without_RPBE": [3.4, 2.8, 2.4]}}}, "in_rev-vdW-DF2": {"apart": {"SiCl4*": "it lies clear of the slab"}, "along_the_path": {"before": {"eV_against_the_top_on_the_structures_mesh": -0.7, "parting_Si2–Cl5_Å": 2.04, "bonded": "it lies clear of the slab"}, "top": {"eV_against_the_top_on_the_structures_mesh": 0.0, "parting_Si2–Cl5_Å": 2.57, "bonded": "Cl to 1 Si"}, "after": {"eV_against_the_top_on_the_structures_mesh": -0.15, "parting_Si2–Cl5_Å": 3.36, "bonded": "Cl to 1 Si"}}, "at_the_top": {"bonds_to_the_slab_Å": {"Cl5–Si(s)": [2.38]}, "own_bonds_Å": {"Cl1–Si2": 2.11, "Si2–Cl3": 2.13, "Si2–Cl4": 2.11, "Si2–Cl5": 2.57}, "bader_charge_e": -0.78, "bader_charges_e": {"Cl1": -0.73, "Si2": 2.0, "Cl3": -0.73, "Cl4": -0.71, "Cl5": -0.61}, "work_function_eV": {"the_layer_alone": 3.54, "with_it": 4.67}, "moment_of_the_cell_μB": 0.36, "wavenumbers_cm-1": "125i 24 27 33 47 53 78 121 138 145 161 215 386 465 486", "to_the_nearest_spectators_Å": ["Cl5–H(l) 2.58", "Cl5–H(l) 2.67", "Cl3–H(l) 2.84"], "structure_Å": "Cl1 0.00 0.00 3.97; Si2 2.10 -0.18 3.86; Cl3 2.38 -2.19 3.21; Cl4 2.80 -0.15 5.84; Cl5 2.70 0.95 1.63; Si(s) 2.99 0.95 -0.74; H(l) 1.39 -0.80 0.26; H(l) 4.77 -0.73 1.63; H(l) 1.59 -4.44 1.68"}}, "notes": ["In RPBE the reactant lies above the free molecule at this structure, so barriers and rates from that state mean little there."], "doubts": ["Some of these results are doubtful; see the notes after them."], "notes_on_the_results": {"doubts": ["SiCl4*, with the layer, moves an atom of the slab by about 1.2 Å, so it doesn't simply lie on the face as that was cut.", "The top, with the layer, moves an atom of the slab by about 1.31 Å, so it doesn't simply lie on the face as that was cut.", "Past the top one product has yet to bond to the surface. DFT didn't follow the rest of the way, so the barrier may be too low."]}, "run_times": ["a search for a fragment's layers with the learned potential PET-MAD (167 atoms): 6,294 s on 16 vCPUs (AMD EPYC).", "anneals by molecular dynamics, and relaxations with a learned potential, and not DFT (127 atoms): 139 s on one shared H100.", "relaxations with a learned potential, and not DFT (127 atoms): 2 s on one shared H100.", "rev-vdW-DF2 relaxation of a slab in our DFT code, 4 runs (127 atoms): 158 to 524 s each on 16 vCPUs (AMD EPYC, Intel Xeon).", "rev-vdW-DF2 single point on a slab in our DFT code, with a search for lower electronic states, 4 runs (127 to 132 atoms): 97 to 2,190 s each on 16 vCPUs (AMD EPYC, Intel Xeon).", "a search for a fragment's poses with the learned potential PET-MAD (92 atoms): 521 s on 16 vCPUs (AMD EPYC).", "a search for a step's saddles with the learned potential PET-MAD, 2 runs (92 to 132 atoms): 1,234 to 4,086 s each on 16 vCPUs (AMD EPYC, Intel Xeon).", "a search for a fragment's poses among spectators with the learned potential PET-MAD (132 atoms): 816 s on 16 vCPUs (AMD EPYC).", "rev-vdW-DF2 search for a saddle and its ends in our DFT code, with the learned potential PET-MAD choosing the steps (132 atoms): 2,622 s on 16 vCPUs (Intel Xeon).", "r²SCAN+rVV10 single point on a slab in our DFT code, with a search for lower electronic states (127 atoms): 193 s on 16 vCPUs (AMD EPYC).", "optB88-vdW single point on a slab in our DFT code, with a search for lower electronic states (127 atoms): 107 s on 16 vCPUs (Intel Xeon).", "RPBE single point on a slab in our DFT code, with a search for lower electronic states (127 atoms): 46 s on 16 vCPUs (AMD EPYC).", "r²SCAN+rVV10 single point on a slab in our DFT code, with a search for lower electronic states (132 atoms): 219 s on 32 vCPUs (AMD EPYC).", "optB88-vdW single point on a slab in our DFT code, with a search for lower electronic states (132 atoms): 209 s on 32 vCPUs (AMD EPYC).", "RPBE single point on a slab in our DFT code, with a search for lower electronic states (132 atoms): 216 s on 32 vCPUs (Intel Xeon).", "rev-vdW-DF2 force constants of an adsorbate by finite differences in our DFT code (132 atoms): 549 s on 16 vCPUs (AMD EPYC)."]}